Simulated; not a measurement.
{"formula": "Dy3Mn3Ga2Si", "space_group": "P-62m", "property": "Bader charges", "method": {"name": "r²SCAN, with Bader's analysis of the density", "program": "our DFT code", "known_error": "In our tests on ten compounds of lanthanides with 4f in the core, our DFT code's charge on the lanthanide was 0.03 to 0.08 e higher than VASP's, and no other element's differed by more."}, "notes": ["Sites are numbered by element in the order of the structure's list, and are given only where an element's atoms differ by 0.05 e or more.", "A range is over the atoms of one site, which the magnetic order or its distortion makes unlike.", "A Bader charge is not an oxidation state: in a salt it's usually smaller, and in an alloy it also counts how the atoms share the space.", "Our own script averages the atoms' charges, and gives any maximum of the density on a bond between two like atoms of a non-metal or metalloid to those atoms.", "Electrons between the atoms, as in an electride, count as an atom's unless the density has a maximum there.", "The remaining notes are on the crystal's structure and ground state.", "Dy is calculated as trivalent, with its 4f electrons held in the core, so their moment and levels are left out. Its PAW file is pslibrary's, regenerated with an added f projector that was set by agreement with VASP.", "r²SCAN can give a metal moments that are too large, or that the real one lacks, and can choose the wrong order.", "r²SCAN's large moments on Mn made several metals' volumes over 5% too large in our tests."], "caution": "The crystal's structure or ground state is in some doubt; see the notes after the results.", "structure": {"cell": {"a": 7.075, "c": 4.137}, "sites": [["Dy", "3f", 0.4165, 0, 0], ["Mn", "3g", 0.7698, 0, 0.5], ["Ga", "2d", "1/3", "2/3", 0.5], ["Si", "1a", 0, 0, 0]], "relaxed_in": "r²SCAN", "starting_structure": "a calculated one from the Materials Project"}, "values": {"mean_charges_e": {"Dy": 1.44, "Mn": 0.11, "Ga": -1.56, "Si": -1.52}, "charges_of_unlike_sites_e": {"Mn": {"from": 0.08, "to": 0.13}}, "mean_basin_volumes_Å3": {"Dy": 17.6, "Mn": 17.3, "Ga": 25.6, "Si": 23.7}}, "ground_state": {"method": "r²SCAN", "program": "our DFT code", "energy_above_hull_meV_per_atom": 28, "magnetic_order_without_4f_moments": "antiferromagnetic"}, "notes_on_the_results": {"notes": ["The remaining notes are on the crystal's structure and ground state.", "The crystal lies 28 meV per atom above another structure of this formula, one from the Materials Project in space group P-6.", "A non-collinear magnetic order, of which none was calculated, is likely to be lower.", "In its magnetic order, a distortion strains the crystal by up to 0.6% and shifts atoms by up to 0.03 Å, which is averaged out in the structure that is given."]}, "run_times": {"this_property": ["Our DFT code, r²SCAN single point with Bader charges (18 atoms, 288 k-points, spin-polarised): 2.0 min on 16 vCPUs (AMD EPYC)."]}}